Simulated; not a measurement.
{"formula": "SiS2", "space_group": "P-3m1", "property": "relaxed structure and formation energy", "method": {"name": "r²SCAN+rVV10", "program": "dft", "known_error": "On layered crystals in our tests, it missed measured formation enthalpies by 0.08 eV per atom and volumes by 1.9% on average. Its competing phases and elements may have used any of our builds. Put on one zero, their energies agreed within 0.13 meV per atom in nine of ten, but about one magnetic run in fifty ended in another state."}, "notes": ["A learned potential took the relaxation's first steps, and DFT finished it. No distortion of lower symmetry was looked for, except any that an order of spins or orbitals brings, so the crystal may be unstable against one.", "The hull is built from a list of measured and predicted phases of these elements, in the same method. Most of those were relaxed by a learned potential and then loosely by DFT, which in a few left the potential's cell as it was.", "The formation energy is relative to diamond Si and orthorhombic S₈.", "The gap in r²SCAN+rVV10 is typically 20 to 30% too narrow, by our tests."], "values": {"formation_energy_eV_per_atom": -0.655, "energy_above_hull_meV_per_atom": 98, "cohesive_energy_eV_per_atom": 4.31, "band_gap_eV": 1.7, "gap_is_direct": false, "least_direct_gap_eV": 2.31, "density_g_per_cm3": 2.79, "volume_Å3_per_atom": 18.32, "magnetic_order": "none", "dimensions_of_bonding": 2, "is_polar": false, "nearest_neighbours_Å": {"Si–S": 2.31}, "neighbours": {"Si": "6 S at 2.31 Å [SiS₆ octahedron]", "S": "3 Si at 2.31 Å"}, "shortest_distances_of_other_pairs_Å": {"Si–Si": 3.28}, "lowest_mixture_of_other_formulas": [{"formula": "SiS", "space_group": "Pmna", "share_of_atoms": 0.667, "formation_energy_eV_per_atom": -0.44, "structure_is_from": "the Materials Project"}, {"formula": "S", "share_of_atoms": 0.333}], "energy_above_that_mixture_meV_per_atom": -362}, "measured": ["Measured on SiS2 (Ibam): cohesive energy 4.21 eV per atom (heats of formation).", "Measured on SiS2 (orthorhombic, Ibam): density 2.02 g/cm³.", "Measured on SiS2 (orthorhombic, Ibam): density 2.04 g/cm³.", "Measured on SiS2 (Ibam): formation enthalpy -250 kJ/mol (298 K, thermochemical tables).", "Measured on SiS2 (Ibam): formation enthalpy -250.6 kJ/mol (298 K).", "Measured on SiS2 (I-42d): volume 21.34 Å³/atom (diffraction)."], "structure": {"cell": {"a": 3.281, "c": 5.894}, "sites": [["Si", "1a", 0, 0, 0], ["S", "2d", "1/3", "2/3", 0.2229]], "relaxed_in": "r²SCAN+rVV10", "before_relaxation": {"source": "a calculated one from the Open Quantum Materials Database", "space_group": "P-3m1", "cell": {"a": 3.295, "c": 6.033}, "sites": [["Si", "1a", 0, 0, 0], ["S", "2d", "1/3", "2/3", 0.22]]}}, "notes_on_the_results": {"notes": ["Through its 6 S, Si shares edges with 6 Si.", "The strongest bonds, judged by their lengths, form layers, and the shortest contact between those is S–S at 3.78 Å.", "The crystal lies 98 meV per atom above another structure of this formula, one from the Materials Project in space group P2_1/c. That structure has a formation energy of −0.753 eV per atom and 22.9 Å³ per atom, and is listed with 12 atoms in its primitive cell. On its own mesh of k-points, that structure's gap is 3.4 eV in r²SCAN+rVV10.", "Another structure of this formula, a measured one (COD 1010272) in space group Ibam, whose strongest bonds, judged by their lengths, form chains, lies 91 meV per atom below the crystal.", "No moments survive from a start with parallel spins.", "The band gap is indirect, from a point near k = (0.15, 0, 0.07) to a point near k = (0, 0.49, 0.18). The least direct gap lies at M. Here k is in the reciprocal axes of the conventional cell."]}, "run_times": {"relaxation_and_ground_state": ["r²SCAN+rVV10 single point (3 atoms, 196 k-points, spin-polarised): 3 s on 4 vCPUs (Intel Xeon 6975P-C).", "r²SCAN+rVV10 relaxation, 2 runs (3 atoms): 6 s (196 k-points, 7 steps) and 9 s (847 k-points, 4 steps) on 4 vCPUs.", "r²SCAN+rVV10 single point with band energies, 3 runs (3 atoms, 196 k-points): from 3 s (bands at 141 k-points) to 5 s (bands at 39 k-points) on 4 vCPUs (AMD EPYC), summing to 12 s.", "Together these used 2.0 vCPU-minutes."]}}